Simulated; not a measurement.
{"formula": "NaTa3O8", "space_group": "Ibam", "property": "Raman spectrum", "method": {"name": "harmonic modes at Γ, from force constants, Born charges and Raman tensors by perturbation theory in r²SCAN, with Placzek's formula for a powder's areas at 532 nm and 300 K, off resonance", "program": "The DFT code, with our own scripts for the modes, their symmetries and their areas", "known_error": "In our tests on 40 insulators, half of 110 measured Raman lines were met within 1.4%, and nine in ten within 7%; the line of largest area was the one that is measured strongest in 8 of 10 crystals (whose spectra we took from memory), and no efficiency was set against a measured one."}, "notes": ["Strongest means of largest area. Widths aren't calculated, and a narrow line may stand taller.", "Only a few kinds of bond are examined in naming a mode's motion, so it may also stretch others.", "The values leave out spin–orbit coupling.", "The remaining notes are on the crystal's structure and ground state.", "A real form can lie above another if it is made at high pressure or temperature. DFT can also misrank two forms, as r²SCAN puts rutile above anatase, and hcp Co above bcc.", "In a wide-gap oxide of Ti, V, Nb, Ta, Mo or W, the gap in r²SCAN is typically 0 to 15% below the measured edge of absorption, by our tests."], "caution": "The crystal's structure or ground state is in some doubt; see the notes after the results.", "structure": {"cell": {"a": 7.244, "b": 10.411, "c": 7.024}, "sites": [["Na", "4a", 0, 0, 0.25], ["Ta", "4b", 0.5, 0, 0.25], ["Ta", "8j", 0.2395, 0.2628, 0], ["O", "8j", 0.0112, 0.8272, 0], ["O", "8j", 0.115, 0.4298, 0], ["O", "16k", 0.1947, 0.358, 0.2968]], "relaxed_in": "r²SCAN", "starting_structure": "a measured one from the Crystallography Open Database"}, "values": {"lines_allowed_by_symmetry": 36, "strongest_line_cm-1": 73, "strongest_line_percent_of_area": 32, "strongest_line_efficiency_1e-9_per_cm_per_sr": 480, "total_efficiency_1e-9_per_cm_per_sr": 1500, "lines": [{"frequency_cm-1": 73, "symmetry": "Ag", "area_percent_of_strongest": 100, "kinetic_energy_and_motion": "Ta 99%"}, {"frequency_cm-1": 106, "symmetry": "B3g", "area_percent_of_strongest": "<1", "kinetic_energy_and_motion": "Na 94%"}, {"frequency_cm-1": 116, "symmetry": "B3g", "area_percent_of_strongest": 2, "kinetic_energy_and_motion": "Ta 94%"}, {"frequency_cm-1": 118, "symmetry": "B1g", "area_percent_of_strongest": 4, "kinetic_energy_and_motion": "Ta 85%"}, {"frequency_cm-1": 119, "symmetry": "B2g", "area_percent_of_strongest": 3, "kinetic_energy_and_motion": "Ta 87%"}, {"frequency_cm-1": 123, "symmetry": "Ag", "area_percent_of_strongest": 30, "kinetic_energy_and_motion": "Ta 69%, O 31%"}, {"frequency_cm-1": 153, "symmetry": "B2g", "area_percent_of_strongest": "<1", "kinetic_energy_and_motion": "Na 82%, Ta 17%"}, {"frequency_cm-1": 164, "symmetry": "B1g", "area_percent_of_strongest": 2, "kinetic_energy_and_motion": "Na 67%, Ta 31%"}, {"frequency_cm-1": 178, "symmetry": "B3g", "area_percent_of_strongest": 4, "kinetic_energy_and_motion": "O 52%, Ta 47%"}, {"frequency_cm-1": 188, "symmetry": "B1g", "area_percent_of_strongest": 6, "kinetic_energy_and_motion": "Ta 53%, O 24%, Na 24%"}, {"frequency_cm-1": 203, "symmetry": "B2g", "area_percent_of_strongest": "<1", "kinetic_energy_and_motion": "Ta 56%, O 39%"}, {"frequency_cm-1": 223, "symmetry": "Ag", "area_percent_of_strongest": 3, "kinetic_energy_and_motion": "O 72%, Ta 28%"}, {"frequency_cm-1": 256, "symmetry": "B1g", "area_percent_of_strongest": 3, "kinetic_energy_and_motion": "Ta 78%, O 21%"}, {"frequency_cm-1": 258, "symmetry": "B3g", "area_percent_of_strongest": 6, "kinetic_energy_and_motion": "O 65%, Ta 30%"}, {"frequency_cm-1": 278, "symmetry": "B1g", "area_percent_of_strongest": 1, "kinetic_energy_and_motion": "O 99%"}, {"frequency_cm-1": 283, "symmetry": "B2g", "area_percent_of_strongest": 7, "kinetic_energy_and_motion": "O 90%"}, {"frequency_cm-1": 290, "symmetry": "B2g", "area_percent_of_strongest": 2, "kinetic_energy_and_motion": "O 92%"}, {"frequency_cm-1": 326, "symmetry": "B1g", "area_percent_of_strongest": "<1", "kinetic_energy_and_motion": "O 77%, Ta 21%"}, {"frequency_cm-1": 333, "symmetry": "Ag", "area_percent_of_strongest": 11, "kinetic_energy_and_motion": "O 99%"}, {"frequency_cm-1": 350, "symmetry": "B3g", "area_percent_of_strongest": "<1", "kinetic_energy_and_motion": "O 98%"}, {"frequency_cm-1": 390, "symmetry": "B3g", "area_percent_of_strongest": 1, "kinetic_energy_and_motion": "O 79%, Ta 21%"}, {"frequency_cm-1": 400, "symmetry": "B2g", "area_percent_of_strongest": "<1", "kinetic_energy_and_motion": "O 76%, Ta 23%"}, {"frequency_cm-1": 410, "symmetry": "B1g", "area_percent_of_strongest": 3, "kinetic_energy_and_motion": "O 79%, Ta 20%"}, {"frequency_cm-1": 416, "symmetry": "Ag", "area_percent_of_strongest": 19, "kinetic_energy_and_motion": "O 100%"}, {"frequency_cm-1": 465, "symmetry": "Ag", "area_percent_of_strongest": 17, "kinetic_energy_and_motion": "O 99%"}, {"frequency_cm-1": 497, "symmetry": "B1g", "area_percent_of_strongest": "<1", "kinetic_energy_and_motion": "O 91%"}, {"frequency_cm-1": 549, "symmetry": "B3g", "area_percent_of_strongest": 3, "kinetic_energy_and_motion": "O 100%; stretches Ta–O"}, {"frequency_cm-1": 559, "symmetry": "Ag", "area_percent_of_strongest": 51, "kinetic_energy_and_motion": "O 99%; stretches Ta–O"}, {"frequency_cm-1": 566, "symmetry": "B2g", "area_percent_of_strongest": 2, "kinetic_energy_and_motion": "O 100%; stretches Ta–O"}, {"frequency_cm-1": 623, "symmetry": "B1g", "area_percent_of_strongest": 3, "kinetic_energy_and_motion": "O 98%; stretches Ta–O"}, {"frequency_cm-1": 758, "symmetry": "B2g", "area_percent_of_strongest": 2, "kinetic_energy_and_motion": "O 99%; stretches Ta–O"}, {"frequency_cm-1": 766, "symmetry": "B3g", "area_percent_of_strongest": 6, "kinetic_energy_and_motion": "O 99%; stretches Ta–O"}, {"frequency_cm-1": 785, "symmetry": "Ag", "area_percent_of_strongest": 3, "kinetic_energy_and_motion": "O 100%; stretches Ta–O"}, {"frequency_cm-1": 810, "symmetry": "B1g", "area_percent_of_strongest": 3, "kinetic_energy_and_motion": "O 99%; stretches Ta–O"}, {"frequency_cm-1": 864, "symmetry": "B1g", "area_percent_of_strongest": "<1", "kinetic_energy_and_motion": "O 100%; stretches Ta–O"}, {"frequency_cm-1": 872, "symmetry": "Ag", "area_percent_of_strongest": 5, "kinetic_energy_and_motion": "O 99%; stretches Ta–O"}], "optical_modes_by_where_symmetry_allows_them": {"Raman": "9Ag + 11B1g + 8B2g + 8B3g", "infrared": "7B1u + 10B2u + 10B3u", "neither Raman nor infrared": "6Au"}, "mean_electronic_permittivity": 5.18}, "ground_state": {"method": "r²SCAN", "program": "dft", "energy_above_hull_meV_per_atom": 8, "magnetic_order": "none"}, "notes_on_the_results": {"notes": ["In the vibration at 73 cm⁻¹, with the largest move of an atom taken as 0.1 Å, the first-order changes of length include −0.07 to +0.09 Å for Ta–O (1.93 to 2.08 Å long, and changing most at 2.04) and −0.02 to 0.00 Å for Na–O (2.52 to 2.68 Å long, and changing most at 2.52).", "For the three strongest lines, the sites with at least 15% of the kinetic energy are: Ta2 (99%) in the Ag line at 73 cm⁻¹; O1 (83%) in the Ag line at 559 cm⁻¹; Ta2 (69%) and O2 (19%) in the Ag line at 123 cm⁻¹. An element's sites are numbered in the structure's order.", "A separate calculation of its harmonic spectrum, by frozen waves, found no imaginary mode at its own wavevectors.", "The remaining notes are on the crystal's structure and ground state.", "The crystal lies 8 meV per atom above another structure of this formula, one built by analogy with a form of LiTa₃O₈, in space group C2/c."]}, "run_times": {"this_property": ["r²SCAN DFPT Γ-point phonons, permittivity and Born charges with their ground state (24 atoms, 48 k-points, further k-points of its own for the field's response): 2.7 min on 4 vCPUs (Intel Xeon 6975P-C).", "r²SCAN DFPT Raman tensors and χ⁽²⁾ with their ground state (24 atoms, 3×3×3 k-mesh, further k-points of its own for the field's response): 3.5 min on 16 vCPUs (AMD EPYC).", "Together these used 68 vCPU-minutes."]}}